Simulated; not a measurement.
{"formula": "YVO4", "space_group": "I4_1/amd", "property": "point defect", "of": {"defect": "Mg on Y's site"}, "method": {"name": "DD-RSH-CAM supercell at one k-point, with the atoms relaxed from where r²SCAN left them after a search in PBEsol, and corrected for its size, with r²SCAN's changes of energy in a larger supercell of 96 atoms", "program": "VASP 6.6.1, with our DFT code for the band gap and the permittivities, and pydefect 0.10.1 for the correction", "known_error": "Four deep acceptors' levels were 0.4 to 1.2 eV deeper than measured; those tests had no larger supercell and no relaxation in the hybrid."}, "notes": ["Charges from +1 to −1 were calculated, in a supercell of 48 atoms whose images lie 9.5 Å apart. There, at one mean-value k-point, away from Γ, VASP relaxed 13 defect structures with PBEsol, and then, with r²SCAN, the best at each charge that the defect held. A relaxation stops, often at its first step in the second functional, once it is predicted to gain under 4 meV more in the first or 8 meV in the second, and that gain is counted. One that runs out of steps may have up to 50 meV left. The size correction (after Kumagai and Oba) uses a static permittivity of 9.3 to 14.9 by axis.", "This Mg has no valence electron left to give once the defect's charge is −1, so at +1 the further holes are on the host's atoms. Only the nearest neighbours are listed, so longer bonds may be left out.", "The remaining notes are on the crystal's structure and ground state.", "In our tests on thirteen oxides of pentavalent V, the gap in r²SCAN was from 13% narrower than the measured one to 30% wider, and more often wider."], "caution": "Some of these results are doubtful; see the notes after them.", "values": {"host_band_gap_eV": 6.31, "stable_charges": [1, -1], "transition_levels": [{"charges": "+1/-1", "above_valence_band_eV": 2.16, "below_conduction_band_eV": 4.15}]}, "structure": {"origin_choice": 2, "cell": {"a": 7.129, "c": 6.284}, "sites": [["Y", "4a", 0, 0.75, 0.125], ["V", "4b", 0, 0.25, 0.375], ["O", "16h", 0, 0.066, 0.2014]], "relaxed_in": "r²SCAN", "starting_structure": "a measured one from the Crystallography Open Database"}, "ground_state": {"method": "r²SCAN", "program": "our DFT code", "energy_above_hull_meV_per_atom": 0, "magnetic_order": "none"}, "notes_on_the_results": {"notes": ["VASP then relaxed the perfect cell and three of the defect's structures in DD-RSH-CAM, on the same lattice. The perfect cell's atoms moved by up to 0.02 Å, which gained 0.46 eV, and the defect's structures were given the same moves beforehand. The valence-band top is the perfect cell's highest level, moved by r²SCAN's step from its k-point to the true top. The gap of 6.31 eV is DD-RSH-CAM's by our DFT code on r²SCAN's structure, plus the 0.20 eV by which relaxing widened it at the cell's k-point. DD-RSH-CAM's share of exact exchange falls from 100% at short range to 25% at long range, which is the inverse of the crystal's electronic permittivity, and is half way between at 0.3 Å. Where a band edge is made of d levels whose shell isn't full, DD-RSH-CAM's gap can be far too wide: by 1 to 3 eV in the monoxides from MnO to NiO (Liu et al., 2020, J. Phys.: Condens. Matter 32, 015502). In our tests it is 0.7 eV too wide in TiO₂, whose shell is empty, and in LiCoO₂, whose cobalt has no moment, it is 6.5 eV where HSE06 gives 4.2.", "With r²SCAN, VASP also relaxed the states that are stable or nearly so in a larger supercell, of 96 atoms whose images lie 11.9 Å apart, and corrected them likewise. That changed their energies by −0.09 eV at +1, +0.02 eV at 0 and −0.01 eV at −1. DD-RSH-CAM wasn't run in that cell, and its energies at those charges are given the same changes. A still larger cell might move a level by up to as much again, either way.", "As the Fermi level rises through the gap, the defect's charge goes from +1 to −1. (+1/−1) lies 2.16 eV above the valence-band top and 4.15 eV below the conduction-band bottom. It takes more than one electron at once (negative U), and there the charge 0 lies 0.16 eV higher.", "Counting from the valence-band top, the study from r²SCAN's energies, in HSE06's gap of 4.5 eV, has (+1/0) at 1.01 eV; (0/−1) at 1.03 eV. That puts (+1/0) 3.48 eV and (0/−1) 3.46 eV below HSE06's conduction-band bottom. That study's energy at a charge of 0 isn't plain r²SCAN's, whose self-interaction tends to spread a carrier. The trapped hole's energy is taken from its orbital, as calculated in the same structure without that carrier.", "At a charge of −1, it has 8 O at 2.22 to 2.55 Å, where Y had 8 O at 2.33 to 2.43 Å. At a charge of +1, it has 6 O at 2.08 to 2.25 Å, where Y had 8 O at 2.33 to 2.43 Å (of which 2 O are now 2.72 to 3.17 Å away), and lies 0.4 Å off the site, and one O atom has moved 1.2 Å off its site, and two O have formed a bond of 1.42 Å.", "The defect's own relaxation in DD-RSH-CAM gained 0.14 eV at +1, 0.13 eV at 0 and 0.01 eV at −1. With self-interaction taken out, the study in r²SCAN traps a hole 1.03 eV from the valence-band top, at a charge of 0. Methods can differ by half an eV or more on such a carrier, even on one structure.", "The following capture's numbers are only for information, and aren't settled, since one of its two states isn't counted as stable. At a charge of 0 the defect can capture an electron from the conduction-band bottom, which frees 4.31 eV. The atoms then move, by 2.7 amu^½ Å in mass-weighted distance, and give 1.11 eV to phonons, so the emission peaks at 3.21 eV. Of that relaxation, 0.30 eV is the correction for the cell's size, mostly for the ions' polarisation beyond it. The motion and its forces are only those within the cell. By the forces that set off that motion, the phonons' mean energy is 78 meV, and so the Huang–Rhys factor is 14. That makes the band 0.69 eV wide at half its height in the cold, and 0.73 eV at 300 K. The two states' parabolas cross 2.3 eV up, which is the classical barrier to capture without light. Any error in DD-RSH-CAM's gap passes into these energies. This capture is at the level (0/−1), 2.00 eV above the valence-band top and 4.31 eV below the conduction-band bottom. That isn't among the levels above, since the state at a charge of 0 misses being stable by 0.16 eV where it comes nearest. In that state, with one unpaired electron and 59% of the atoms' spin on one O, it has 6 O at 2.15 to 2.32 Å, where Y had 8 O at 2.33 to 2.43 Å (of which 2 O are now 2.86 to 3.00 Å away), and lies 0.4 Å off the site.", "The remaining notes are on the crystal's structure and ground state.", "Only estimates put some other structures of this formula higher, so one may still be lower. They rest on stored DFT results in our DFT code's r²SCAN and our DFT code's r²SCAN+rVV10, shifted by a fit to the scale of our DFT code's r²SCAN. Only the shift depends on structures that a learned potential relaxed."]}, "run_times": {"this_property": ["Our DFT code, r²SCAN DFPT permittivity and Born charges with their ground state (12 atoms, 4×4×4 k-mesh, further k-points of its own for the field's response): 10 s on 4 vCPUs (Intel Xeon 6975P-C).", "Our DFT code, RPA@r²SCAN dielectric matrix at one q-point with its ground state (12 atoms, 4 k-points, 666 empty bands, 150 eV screening cutoff): 7 s on 16 vCPUs (AMD EPYC).", "Our DFT code, DD-RSH-CAM single point (12 atoms, 32 k-points): 12 s on 16 vCPUs (AMD EPYC).", "Our DFT code, DD-RSH-CAM's screened stand-in single point with band energies (12 atoms, 32 k-points, bands at 1 k-point): 15 s on 16 vCPUs (AMD EPYC).", "Our DFT code, r²SCAN single point (12 atoms, 4×4×4 k-mesh): 3 s on 4 vCPUs (Intel Xeon 6975P-C).", "Our DFT code, HSE06 single point with band energies (12 atoms, 32 k-points, bands at 1 k-point): 10 s on 16 vCPUs (AMD EPYC 9R45).", "Our DFT code, r²SCAN single point with band energies (12 atoms, 5×5×5 k-mesh, bands at 4 k-points): 7 s on 4 vCPUs (Intel Xeon 6975P-C).", "Our DFT code, r²SCAN DFPT Γ-point phonons, permittivity and Born charges with their ground state (12 atoms, 4×4×4 k-mesh, further k-points of its own for the field's response): 44 s on 4 vCPUs (Intel Xeon).", "pydefect, finite-size charge corrections, 26 runs: 2 to 4 s each on 4 vCPUs, summing to 69 s.", "Its runs, timed or not, include those on the perfect crystal, and the semilocal search for the defect's structures."]}}